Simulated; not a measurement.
{"formula": "InGa2NpCl6", "space_group": "R3", "property": "band gap", "method": {"name": "HSE06, without phonons or spin–orbit coupling", "program": "dft", "known_error": "We have no test on such magnets, and in our tests on four magnetic dioxides of actinides HSE06 missed the measured gap by 0.3 eV on average."}, "notes": ["The least direct gap is taken within one spin.", "Spin–orbit coupling, which is left out, splits a partly filled f shell, and may change this gap markedly.", "Coordinates of k are in the reciprocal axes of the conventional cell.", "The remaining notes are on the crystal's structure and ground state.", "A partly filled 5f shell has several states in r²SCAN, and a calculation can end in one that is up to 0.1 eV per atom above the lowest, with another gap and another ranking of the magnetic orders.", "The ground state's moments on neptunium are the spins alone, without the orbital moments that spin–orbit coupling brings. The real moments on neptunium, and their order, may be quite different, or they may vanish.", "r²SCAN puts the filled 5f levels of neptunium too high and the empty ones too low, so the real gap may be much wider than r²SCAN's, as it was by 1.5 to 2 eV in our tests of three dioxides.", "r²SCAN+rVV10 can choose the wrong magnetic order, or give one to a crystal that really has none."], "caution": "The crystal's structure or ground state is in some doubt; see the notes after the results.", "values": {"band_gap_eV": 3.32, "gap_type": "indirect", "valence_top_at": "zone-boundary point k = (0, 0, 1.5)", "conduction_bottom_at": "zone-boundary point k = (0, 0.5, 1)", "least_direct_gap_eV": 3.41, "least_direct_gap_at": "zone-boundary point k = (0, 0, 1.5)", "band_gap_with_spin_orbit_eV": null}, "structure": {"cell": {"a": 7.788, "c": 16.52}, "sites": [["In", "3a", 0, 0, 0], ["Ga", "3a", 0, 0, 0.2517], ["Ga", "3a", 0, 0, 0.7737], ["Np", "3a", 0, 0, 0.5413], ["Cl", "9b", 0.0623, 0.7494, 0.14], ["Cl", "9b", 0.09, 0.403, 0.3254]], "relaxed_in": "r²SCAN+rVV10", "starting_structure": "a calculated one from the Alexandria database"}, "ground_state": {"method": "r²SCAN+rVV10", "program": "dft", "energy_above_hull_meV_per_atom": 168, "band_gap_eV": 1.87, "band_gap_with_spin_orbit_eV": 1.79, "magnetic_order": "ferromagnetic", "kind_of_order_is_decided_in_this_method": false}, "notes_on_the_results": {"notes": ["Both edges belong to the majority spin.", "HSE06 with spin–orbit coupling isn't set up here for magnets. The change that the coupling makes in r²SCAN+rVV10 would leave a gap of 3.24 eV, but what it does to this partly filled shell there needn't hold in HSE06.", "The remaining notes are on the crystal's structure and ground state.", "The crystal's relaxation moved far from the starting structure.", "The magnetic order is undecided, since the lowest states are too close to rank with confidence.", "The magnetic order is in doubt, since the runs that ranked the orders may have filled the orbitals differently."]}, "run_times": {"this_property": ["HSE06 single point with band energies, 2 runs (10 atoms, 3×3×3 k-mesh, bands at 5 k-points, spin-polarised): 4.1 to 4.9 min each on 16 vCPUs (Intel Xeon).", "PBEsol+U single point, 2 runs (10 atoms, 2×2×2 k-mesh, spin-polarised): 11 s to 3.8 min each on 4 vCPUs (Intel Xeon).", "PBEsol+U search for the lowest filling of the orbitals (10 atoms, 2×2×2 k-mesh, spin-polarised, light settings): 1.7 min on 4 vCPUs (Intel Xeon).", "Together these used 2.8 vCPU-hours."]}}